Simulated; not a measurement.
{"formula": "Ba2Bi2O7", "space_group": "Imma", "property": "doping limits", "method": {"name": "r²SCAN supercells of the charged native defects, at one k-point, corrected for their size, and set against HSE06's band edges", "program": "VASP 6.6.1, with our DFT code for the band edges and the permittivity, and pydefect 0.10.1 for the correction", "known_error": "Where two crystals' limits differed by 0.75 eV or more, the one with the lower value had reached the higher measured carrier density in 26 of 26 p-type pairs, mostly against three oxides, and 36 of 47 n-type ones, and in wide gaps the limits can be too hopeful by 0.7 eV or more."}, "notes": ["The limits are from vacancies of Ba, Bi and O; interstitial Ba, Bi and O; the antisites O on Ba, O on Bi, Ba on O, Bi on O, Bi on Ba and Ba on Bi. Net charges are in brackets, with any spin. With its electrons paired, each is taken at its usual charges, or, if it has none, at growing charges of both signs, up to one that is too great for it, and beyond 4 only as far as its ions' full charges lead. Unpaired electrons are tried where one of those states has a level for them. A listed state needn't be the defect's stable one anywhere in the gap, and at a high charge may include carriers that the host traps beside it. The supercell has 88 atoms, and its images lie 11.4 Å apart. There, at one mean-value k-point, away from Γ, VASP relaxed 125 defect structures with PBEsol, and then, with r²SCAN, each defect's best at each charge that it held. A relaxation stops, often at its first step in the second functional, once it is predicted to gain under 4 meV more in the first or 8 meV in the second, and that gain is counted. One that runs out of steps may have up to 50 meV left. The size correction (after Kumagai and Oba) uses a static permittivity of 16.5 to 19.4 by axis.", "A limit is the Fermi level at which the first of these native defects costs nothing, and says nothing of whether a dopant dissolves or is shallow."], "structure": {"cell": {"a": 8.011, "b": 11.038, "c": 8.175}, "sites": [["Ba", "4a", 0, 0, 0], ["Ba", "4c", 0.25, 0.25, 0.25], ["Bi", "4b", 0, 0, 0.5], ["Bi", "4d", 0.25, 0.25, 0.75], ["O", "4e", 0, 0.25, 0.8512], ["O", "8h", 0, 0.0915, 0.2851], ["O", "16j", 0.204, 0.1192, 0.5673]], "relaxed_in": "r²SCAN", "starting_structure": "a guess, made by putting other elements into another crystal's structure, and relaxing or resizing it with learned potentials"}, "values": {"host_band_gap_eV": 1.43, "p_type_limit_above_valence_band_eV": 0.86, "n_type_limit_below_conduction_band_eV": -1.47, "growth_for_these_limits": "the one that needs the least gas"}, "ground_state": {"method": "r²SCAN", "program": "our DFT code", "energy_above_hull_meV_per_atom": 0, "magnetic_order": "none"}, "notes_on_the_results": {"notes": ["Aligned by the mean electrostatic potential, HSE06's valence-band top lies 0.79 eV below r²SCAN's, and its conduction-band bottom 0.14 eV above r²SCAN's, whose gap is 0.50 eV with the supercell's settings. These values leave out spin–orbit coupling, which widens the ground state's gap by 0.03 eV. The chemical potentials are bounded by the crystal's competing phases, calculated in our DFT code with r²SCAN at 0 K, and by O₂ at 1000 K and 1 bar, with free energies from CODATA and the NIST-JANAF tables. Any lower form of its own formula is ignored.", "p-type limit: 0.86 eV, counted from the valence-band top into the gap. With the Fermi level there, the O vacancy (2+) costs nothing. This is with chemical potentials, counted from the elements at 0 K, of −5.88 eV for Ba, −3.52 eV for Bi and −0.19 eV for O, in equilibrium with solid BaBiO₃ from the Materials Project and solid BaO₂ from the Materials Project. By these energies the crystal can't form from O₂ at 1000 K and 1 bar (−1.10 eV for O), so the growth that needs the least of that gas is taken, whether or not it is the best. For p-type doping it is usually the worst.", "In that growth, with the Fermi level at the valence-band top, the formation energies, in the order in which the donors would pin it, are −1.72 eV for the O vacancy (2+), −0.83 eV for Bi on Ba (+), −2.33 eV for interstitial Bi (5+), −1.43 eV for interstitial Bi (4+, spin 1/2), −0.58 eV for Bi on Ba (2+, spin 1/2), −1.16 eV for Bi on O (5+), −0.56 eV for interstitial Bi (3+), −0.50 eV for Bi on Ba (3+), −0.56 eV for Bi on O (4+, spin 1/2), −0.05 eV for Bi on O (3+), 0.15 eV for Ba on O (4+), 0.63 eV for O on Bi (3+), 0.84 eV for interstitial Bi (2+, spin 1/2), 1.04 eV for O on Bi (2+, spin 1/2), 1.84 eV for O on Ba (2+), 1.93 eV for interstitial Ba (2+), 3.30 eV for Ba on O (2+), 2.21 eV for O on Ba (+, spin 1/2), 3.25 eV for O on Bi (+, spin 1) and 4.18 eV for Bi on O (+). Where a defect costs more at a greater charge, by these energies it never takes that charge with the Fermi level in the gap. Around the O vacancy (2+), its nearest Bi (at first 2.03 Å away) moves about 0.15 Å outwards.", "n-type limit: −1.47 eV, counted from the conduction-band bottom into the gap, and so inside the band. Only with the Fermi level there would the Ba vacancy (2−) and Ba on Bi (3−) cost nothing. This is with chemical potentials, counted from the elements at 0 K, of −5.88 eV for Ba, −3.51 eV for Bi and −0.19 eV for O, in equilibrium with solid BaBiO₃ from the Materials Project. By these energies the crystal can't form from O₂ at 1000 K and 1 bar (−1.10 eV for O), so the growth that needs the least of that gas is taken, whether or not it is the best. For p-type doping it is usually the worst.", "In that growth, with the Fermi level at the conduction-band bottom, the formation energies, in the order in which the acceptors would pin it, are 2.94 eV for the Ba vacancy (2−), 4.41 eV for Ba on Bi (3−), 8.60 eV for the Bi vacancy (5−), 3.96 eV for O on Ba (2−), 8.12 eV for the Bi vacancy (4−, spin 1/2), 4.26 eV for Ba on Bi (2−, spin 1/2), 6.61 eV for O on Bi (3−), 6.09 eV for O on Bi (2−, spin 1/2), 3.19 eV for O on Ba (−, spin 1/2) and 5.92 eV for O on Bi (−). Where a defect costs more at a greater charge, by these energies it never takes that charge with the Fermi level in the gap. Around the Ba vacancy (2−), its 8 nearest O (at first 2.67 to 2.99 Å away) move about 0.2 Å outwards.", "O on Ba (4+), O on Ba (3+), Bi on O (7+) and Bi on O (6+) are left out, since each doesn't hold that charge here, and takes electrons from the valence band or from distant atoms. Ba on O (3+), Bi on O (2+), interstitial O (2−), interstitial O (−), O on Ba (4−), O on Ba (3−), O on Bi (5−), O on Bi (4−), Ba on O (2−), Ba on O (−) and Bi on O (−) are left out, since each doesn't hold that charge here, and gives electrons to the conduction band or to distant atoms. Whether a defect holds a charge was tested only in PBEsol or r²SCAN, so a state that is left out might be held with the Fermi level between r²SCAN's band edge and HSE06's. The n-type limit lies beyond r²SCAN's own band edge, so such a state could pin the Fermi level sooner. A hole or an electron in a wide orbital that is made of a band's own states is taken to move with that band's edge from r²SCAN to HSE06. The formation energies above include that change, which is 0.14 eV for interstitial Bi (4+, spin 1/2), 0.14 eV for interstitial Bi (2+, spin 1/2), 0.29 eV for Ba on O (2+), 1.58 eV for Bi on Ba (3+) and 0.79 eV for Bi on Ba (2+, spin 1/2). Far inside a band, a charge state that wasn't calculated can form first. So may one that the defect doesn't hold at the band's edge. Such a limit can therefore be too hopeful, by up to about 1 eV.", "The remaining notes are on the crystal's structure and ground state.", "At its size, the gap in r²SCAN is typically 20 to 40% too narrow, by our tests, and can be under half the real one."]}, "run_times": {"this_property": ["Our DFT code, r²SCAN single point (22 atoms, 3×3×3 k-mesh): 15 s on 4 vCPUs (AMD EPYC).", "Our DFT code, HSE06 single point with band energies (22 atoms, 48 k-points, bands at 3 k-points): 19 min on 16 vCPUs (AMD EPYC).", "Our DFT code, r²SCAN single point with band energies (22 atoms, 4×4×4 k-mesh, bands at 4 k-points): 18 s on 4 vCPUs (AMD EPYC).", "Our DFT code, r²SCAN DFPT Γ-point phonons, permittivity and Born charges with their ground state (22 atoms, 4×4×4 k-mesh, further k-points of its own for the field's response): 2.5 min on 16 vCPUs (AMD EPYC).", "pydefect, finite-size charge corrections, 157 runs: 2 to 4 s each on 4 vCPUs, summing to 7.1 min.", "Its runs, timed or not, include those on the perfect crystal, and any on an element, but not those behind its hull of competing phases."]}}